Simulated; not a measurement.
{"formula": "Na2CeSnSe4", "space_group": "P2/m", "property": "plasma frequency and Fermi velocity", "method": {"name": "r²SCAN+rVV10", "program": "The DFT code and BoltzTraP2 26.3.1", "known_error": "In our tests on 28 metals, its plasma frequencies missed the measured ones by 13% in the median and were mostly too high, most of all in the magnets Fe and FeSn, at 1.7 and 2.6 times the measured."}, "notes": ["BoltzTraP2 interpolated the bands from 2006 irreducible k-points. The sums over the Fermi surface are at 300 K, without spin–orbit coupling. The plasma frequency is Drude's, unscreened. All electrons are taken to have one mean free path λ, which isn't calculated. Correlations that make electrons heavier are left out.", "These are the figures of the magnetic order that is given, and can change much with that order.", "Where Ce's 4f states lie at the Fermi level, their correlation can make the real velocity and plasma frequency far lower.", "The remaining notes are on the crystal's structure and ground state.", "r²SCAN leaves the 4f electron of trivalent Ce at the Fermi level, which can make an insulator a metal. A partly filled 4f shell has several states in r²SCAN, and a calculation can end in one that is up to 0.1 eV per atom above the lowest.", "r²SCAN+rVV10 can give a metal moments that are too large, or that the real one lacks, and can choose the wrong order."], "caution": "The crystal's structure or ground state is in some doubt; see the notes after the results.", "structure": {"cell": {"a": 7.273, "b": 4.171, "c": 7.288, "beta": 109.19}, "sites": [["Na", "1a", 0, 0, 0], ["Na", "1f", 0, 0.5, 0.5], ["Ce", "1e", 0.5, 0.5, 0], ["Sn", "1g", 0.5, 0, 0.5], ["Se", "2m", 0.2625, 0, 0.7498], ["Se", "2n", 0.2639, 0.5, 0.2569]], "relaxed_in": "r²SCAN+rVV10", "starting_structure": "a calculated one from the Alexandria database"}, "values": {"plasma_frequency_eV": 1.87, "rms_fermi_velocity_1e5_m_per_s": 1.73, "resistivity_times_mean_free_path_1e-16_ohm_m2": 39.8, "lowest_plasma_frequency_eV": 1.13, "highest_plasma_frequency_eV": 2.41, "resistivity_times_mean_free_path_along_best_axis_1e-16_ohm_m2": 26.9, "resistivity_times_mean_free_path_along_worst_axis_1e-16_ohm_m2": 91.6, "spin_polarisation_of_current_percent": -27}, "ground_state": {"method": "r²SCAN+rVV10", "program": "dft", "energy_above_hull_meV_per_atom": 30, "magnetic_order": "ferromagnetic", "kind_of_order_is_decided_in_this_method": false}, "notes_on_the_results": {"notes": ["The plasma frequency is 2.41 eV at 2° from c, 1.84 along b and 1.13 at 2° from the normal to the bc plane, with a root mean square of 1.87.", "The resistivity times λ is 26.9 × 10⁻¹⁶ Ω m² at 2° from c, 36.7 along b and 91.6 at 2° from the normal to the bc plane, with a harmonic mean of 39.8.", "The mean plasma frequency is 1.13 eV for the majority spin and 1.49 eV for the minority spin, which add in squares. In these sums the two spins have 0.99 and 0.18 states per eV and atom, with root-mean-square velocities of 1.13 and 3.50 × 10⁵ m/s. With one relaxation time, the current's spin polarisation is 27%, in favour of the minority spin.", "The remaining notes are on the crystal's structure and ground state.", "The magnetic order is undecided, since the lowest states are too close to rank with confidence."]}, "run_times": {"this_property": ["r²SCAN+rVV10 single point with band energies, 8 runs (8 atoms, 432 k-points, spin-polarised): from 2.0 min (bands at 104 k-points) to 8.4 min (bands at 1,003 k-points) on 16 vCPUs, summing to 45 min.", "BoltzTraP2, band interpolation and Boltzmann transport, 4 runs (8 atoms, 3 bands): from 2 s (104 irreducible k-points) to 22 s (2,006 irreducible k-points) on 4 vCPUs (AMD EPYC), summing to 32 s.", "Together these used 12 vCPU-hours."]}}